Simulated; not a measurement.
{"formula": "TaPd3Zn2", "space_group": "P4/mmm", "property": "orbital make-up of the electronic states", "method": {"name": "r²SCAN, with Löwdin's projections of the states", "program": "our DFT code", "known_error": "In our tests on 61 crystals, our DFT code and VASP agreed within 0.05 eV on a centre and 1 point on a share nine times in ten, but another choice of orbitals often changes a share by 10 to 60% of itself, and typically moves a centre by 0.1 eV, or by 0.3 for an early metal's d and 0.7 for a metal's p."}, "notes": ["Our DFT code projects the states on free atoms' orbitals, made orthogonal by Löwdin's method, and our own script averages over energy, so counts and shares are approximate.", "A shell's centre is the mean energy of the middle 80% of its filled states, over all its element's atoms, and its marks are the means around their 10% and 90% points. Its count includes its share of the bonds, so a formally empty shell has one too.", "In our tests against measurement (in arXiv:1505.05245 and arXiv:2007.11150), r²SCAN put the d states of Zn and Cd 1.6 to 3.2 eV too high.", "Energies are from the Fermi level, and states are counted down to −12 eV, or −17 for Ta 5d and Zn 3d. A shell may have gaps between its marks, so its centre is a mean and needn't be a level. Weight in a distant band can pull a mark far out, and the centre too.", "Densities of states are of both spins, and are converged to about 5%, except beside narrow peaks and in dips. Those at the Fermi level are averaged over about 0.1 eV, so beside a steep edge they take in its tail.", "The rest of the states lies in shells that aren't named, such as most elements' outer s, or in no orbital, as between the atoms. Most metals' empty p shells aren't projected on, so their neighbours' counts and shares take in part of that weight.", "These states are calculated without spin–orbit coupling, which would split Ta 5d."], "values": {"filled_shells": {"Ta 5d": {"electrons_per_atom": 4.0, "centre_eV": -2.47, "lower_mark_eV": -5.2, "upper_mark_eV": -0.4}, "Pd 4d": {"electrons_per_atom": 9.4, "centre_eV": -3.64, "lower_mark_eV": -5.6, "upper_mark_eV": -2.1}, "Zn 3d": {"electrons_per_atom": 10.0, "centre_eV": -7.59, "lower_mark_eV": -7.9, "upper_mark_eV": -6.7}}, "states_at_the_fermi_level_per_eV_per_atom": 0.37, "mean_states_per_eV_per_atom_in_ranges_from_the_fermi_level": {"−1.5 to 0 eV": 0.45, "−0.3 to 0 eV": 0.36, "0 to 0.3 eV": 0.41, "0 to 1.5 eV": 0.45}, "shares_at_the_fermi_level_percent": {"Ta 5d": 45, "Pd 4d": 27, "the rest": 28}, "states_at_the_fermi_level_per_eV_per_atom_of_its_element": {"Ta 5d": 1.0, "Pd 4d": 0.2, "Zn 3d": 0.005}}, "structure": {"cell": {"a": 2.862, "c": 10.709}, "sites": [["Ta", "1a", 0, 0, 0], ["Pd", "1d", 0.5, 0.5, 0.5], ["Pd", "2h", 0.5, 0.5, 0.1837], ["Zn", "2g", 0, 0, 0.3428]], "relaxed_in": "r²SCAN", "starting_structure": "a calculated one from the Alexandria database"}, "ground_state": {"method": "r²SCAN", "program": "our DFT code", "energy_above_hull_meV_per_atom": 27, "magnetic_order": "none"}, "notes_on_the_results": {"notes": ["Within 1.5 eV of the Fermi level the density of states, per eV and atom and averaged over about 0.1 eV, is highest (0.62) at −0.90 eV. Within 1.5 eV of the Fermi level it is lowest (0.32) at −0.40 eV."]}, "run_times": {"this_property": ["Our DFT code, r²SCAN single point with density of states (6 atoms, 576 k-points, 3,174-point k-mesh for the density of states): 31 s on 4 vCPUs (AMD EPYC)."]}}